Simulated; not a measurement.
{"formula": "BiSc4Se3", "space_group": "Pmmm", "property": "relaxed structure and formation energy", "method": {"name": "r²SCAN", "program": "dft", "known_error": "On compounds other than oxides and halides in our tests, it missed measured formation enthalpies by 0.06 eV per atom and volumes by 1.6% on average. Its competing phases and elements may have used any of our builds. Put on one zero, their energies agreed within 0.13 meV per atom in nine of ten, but about one magnetic run in fifty ended in another state."}, "notes": ["A learned potential took the relaxation's first steps, and DFT finished it. No distortion of lower symmetry was looked for, except any that an order of spins or orbitals brings, so the crystal may be unstable against one.", "The values with spin–orbit coupling rest on a further run, with no atom moved. All the others leave it out.", "The hull is built from a list of measured and predicted phases of these elements, in the same method. Most of those were relaxed by a learned potential and then loosely by DFT, which in a few left the potential's cell as it was.", "In our tests the cohesive energies of 22 transition metals missed by 0.4 eV per atom on average, and a compound carries its elements' errors in proportion.", "Without spin–orbit coupling, which lowers free atoms of Tl, Pb, Bi and Po, the cohesive energy is too high.", "The states at the Fermi level are averaged over about 0.1 eV.", "A label such as Sc1 counts that element's sites, in the structure's order.", "Our list of phases has no other structure of this formula, so none was compared."], "values": {"formation_energy_eV_per_atom": -1.518, "energy_above_hull_meV_per_atom": 71, "cohesive_energy_eV_per_atom": 4.77, "band_gap_eV": 0.0, "states_at_fermi_level_per_eV_per_atom": 0.6, "unenhanced_sommerfeld_coefficient_mJ_per_K2_per_mol_of_atoms": 1.41, "density_g_per_cm3": 5.88, "volume_Å3_per_atom": 22.1, "magnetic_order": "none", "formation_energy_with_spin_orbit_eV_per_atom": -1.512, "band_gap_with_spin_orbit_eV": 0.0, "states_at_fermi_level_with_spin_orbit_per_eV_per_atom": 0.6, "dimensions_of_bonding": 3, "is_polar": false, "nearest_neighbours_Å": {"Sc–Se": 2.68, "Bi–Sc": 2.81}, "neighbours": {"Bi": "6 Sc (2 at 2.81 and 4 at 2.94 Å) [octahedron, angles 85 to 95°]", "Sc1": "2 Bi at 2.81 Å and 4 Se at 2.82 Å", "Sc2": "6 Se (4 at 2.78 and 2 at 2.81 Å) [ScSe₆ octahedron]", "Sc3": "4 Se (2 at 2.68 and 2 at 2.82 Å), 2 Bi at 2.94 Å and 1 Sc at 3.61 Å [ScSe₄, with angles of 92, 95 and 174°]", "Se1": "6 Sc (4 at 2.68 and 2 at 2.81 Å)", "Se2": "6 Sc (2 at 2.78 and 4 at 2.82 Å)"}, "shortest_distances_of_other_pairs_Å": {"Bi–Bi": 3.95}, "lowest_mixture_of_other_formulas": [{"formula": "ScSe", "space_group": "P6_3/mmc", "share_of_atoms": 0.75, "formation_energy_eV_per_atom": -1.836, "structure_is_by_analogy": true}, {"formula": "ScBi", "space_group": "P6_3/mmc", "share_of_atoms": 0.25, "formation_energy_eV_per_atom": -0.85, "structure_is_from": "our own calculations"}], "energy_above_that_mixture_meV_per_atom": 71}, "structure": {"cell": {"a": 3.951, "b": 5.627, "c": 7.951}, "sites": [["Bi", "1a", 0, 0, 0], ["Sc", "1e", 0, 0.5, 0], ["Sc", "1g", 0, 0.5, 0.5], ["Sc", "2s", 0.5, 0, 0.273], ["Se", "1c", 0, 0, 0.5], ["Se", "2t", 0.5, 0.5, 0.2533]], "relaxed_in": "r²SCAN", "before_relaxation": {"source": "a calculated one from the Alexandria database", "space_group": "Pmmm", "cell": {"a": 3.963, "b": 5.636, "c": 7.987}, "sites": [["Bi", "1a", 0, 0, 0], ["Sc", "1e", 0, 0.5, 0], ["Sc", "1g", 0, 0.5, 0.5], ["Sc", "2s", 0.5, 0, 0.2744], ["Se", "1c", 0, 0, 0.5], ["Se", "2t", 0.5, 0.5, 0.2528]]}}, "notes_on_the_results": {"notes": ["Through its 4 Se, Sc1 shares edges with 4 Sc, and corners with 12 Sc (Sc–Se–Sc 92 to 179°). Through its 6 Se, Sc2 shares edges with 12 Sc, and corners with 6 Sc (Sc–Se–Sc 179 to 180°). Through its 4 Se, Sc3 shares edges with 5 Sc, and corners with 10 Sc (Sc–Se–Sc 92 to 180°). That count leaves out Bi.", "The formation energy is relative to rhombohedral Bi, hcp Sc (ferromagnetic in r²SCAN, unlike the real metal; the moments lower that metal by about 40 meV per Sc atom) and trigonal Se.", "The ScSe in the mixture lies 33 meV per atom below a measured form, which is in space group Fm-3m (COD 1537916).", "No lower state came from starting with parallel or opposed spins."]}, "run_times": {"relaxation_and_ground_state": ["The learned potential PET-MAD, first guess at the structure, which DFT may not use (8 atoms): 12 s on 4 vCPUs (Intel Xeon).", "r²SCAN single point, 10 runs (8 atoms): from 12 s (200 k-points, light settings) to 23 s (200 k-points, spin-polarised, light settings) on 4 vCPUs (AMD EPYC), summing to 2.8 min.", "r²SCAN single point, 4 runs (16 atoms, spin-polarised, light settings): from 10 s to 18 s (both of those: 120 k-points) on 16 vCPUs (AMD EPYC), summing to 61 s.", "r²SCAN relaxation (8 atoms, 210 k-points, 5 steps): 13 s on 16 vCPUs (AMD EPYC).", "r²SCAN single point with band energies (8 atoms, 240 k-points, bands at 240 k-points): 12 s on 16 vCPUs (AMD EPYC).", "r²SCAN single point with density of states (8 atoms, 108 k-points, 864-point k-mesh for the density of states): 20 s on 4 vCPUs (AMD EPYC).", "r²SCAN+SOC single point with density of states (8 atoms, 108 k-points, 864-point k-mesh for the density of states): 24 s on 16 vCPUs (AMD EPYC).", "Together these used 43 vCPU-minutes."]}}